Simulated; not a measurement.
{"formula": "Mg2TeSe", "space_group": "Cm", "property": "point defect", "of": {"defect": "Pm on Mg's site", "site": ["Mg", "2a", 0.7451, 0, 0.2121]}, "method": {"name": "r²SCAN+rVV10 supercell at one k-point, searched from several starting structures in PBEsol, corrected for its size, and set against HSE06's band edges, with the 4f electrons of Pm held in the core, as many as Pm³⁺ has", "program": "VASP 6.6.1, with our DFT code for the band edges and the permittivity, and pydefect 0.10.1 for the correction", "known_error": "This sort of defect wasn't checked systematically, but donors' levels deeper than 0.1 eV were 0.4 eV from measured ones on average, and anion vacancies' 0.6 eV; any level at which the 4f shell of Pm gains or loses an electron is missing, and so is any charge that needs one; formation energies were 0.5 eV off for Schottky and Frenkel pairs, nearly all in halides, and a like calculation of neutral oxygen vacancies was 0.8 eV off."}, "notes": ["Charges from +1 to −3 were calculated, in a supercell of 48 atoms whose images lie 11.5 Å apart. There, at one mean-value k-point, away from Γ, VASP relaxed 22 defect structures with PBEsol, and then, with r²SCAN+rVV10, the best at each charge that the defect held. A relaxation stops, often at its first step in the second functional, once it is predicted to gain under 4 meV more in the first or 8 meV in the second, and that gain is counted. One that runs out of steps may have up to 50 meV left. The size correction (after Kumagai and Oba) uses a static permittivity of 7.0 to 7.1 by axis. Of three sites it is on the one that is lowest at a charge of +1, by 0.08 and 0.18 eV in PBEsol. Its other charges were started only there, and on another site its levels may differ. Of the four sites that Mg has, only three were calculated.", "The remaining notes are on the crystal's structure and ground state.", "The gap in r²SCAN+rVV10 is typically 20 to 30% too narrow, by our tests.", "With spin–orbit coupling a gap in r²SCAN+rVV10 is usually too narrow, so it needn't be nearer the real one than the gap without."], "caution": "Some of these results are doubtful; see the notes after them.", "values": {"host_band_gap_eV": 3.01, "stable_charges": [1, 0], "further_charges_may_be_stable": true, "transition_levels": [{"charges": "+1/0", "above_valence_band_eV": 2.36, "below_conduction_band_eV": 0.65, "kind": "electron localised at the defect"}], "formation_energy_with_fermi_level_at_valence_band_top_eV": {"+1": -0.74, "0": 1.62, "-1": 4.9, "-2": 8.56}, "formation_energy_with_fermi_level_in_mid_gap_eV": 0.77, "growth_for_these_energies": {"favours_the_defect": "most", "chemical_potentials_from_elements_at_0_K_eV": {"Pm": -1.35, "Mg": 0.0}, "in_equilibrium_with": ["the phases into which the crystal would decompose, in its place", "solid MgSe from the Materials Project", "solid MgTe from the Materials Project", "solid Pm₂TeSe from Alexandria"]}, "unpaired_electrons_outside_4f_shells": {"+1": 0, "0": 1}, "capture_of_a_carrier": {"charge_before": 0, "captures": "hole", "zero_phonon_line_eV": 2.36, "relaxation_energy_eV": 0.58, "mean_phonon_energy_meV": 23, "huang_rhys_factor": 25.6, "classical_barrier_to_nonradiative_capture_eV": 1.37, "emission_peak_if_radiative_eV": 1.78, "emission_width_at_300_K_eV": 0.42}}, "structure": {"cell": {"a": 14.476, "b": 4.377, "c": 7.567, "beta": 100.3}, "sites": [["Mg", "2a", 0, 0, 0], ["Mg", "2a", 0.2345, 0, 0.7426], ["Mg", "2a", 0.4795, 0, 0.4596], ["Mg", "2a", 0.7451, 0, 0.2121], ["Te", "2a", 0.4294, 0, 0.7971], ["Te", "2a", 0.6741, 0, 0.5307], ["Se", "2a", 0.1814, 0, 0.0488], ["Se", "2a", 0.9257, 0, 0.2862]], "relaxed_in": "r²SCAN+rVV10", "starting_structure": "a calculated one from the Alexandria database"}, "ground_state": {"method": "r²SCAN+rVV10", "program": "our DFT code", "energy_above_hull_meV_per_atom": 26, "magnetic_order": "none"}, "notes_on_the_results": {"notes": ["Aligned by the mean electrostatic potential, HSE06's valence-band top lies 0.29 eV below r²SCAN+rVV10's, and its conduction-band bottom level with r²SCAN+rVV10's, whose gap is 2.72 eV with the supercell's settings. These values leave out spin–orbit coupling, which narrows the ground state's gap by 0.10 eV. Unless it is said below, a deep level stays put while those edges move, so its depth changes by that edge's shift.", "At the level (+1/0) the electron is localised on a single Pm (one with 3 Se and 1 Te neighbours). Its energy is taken from the orbital that it fills, in the distorted cell with that orbital empty, since r²SCAN would spread it out, and moves with the conduction-band bottom from r²SCAN to HSE06. It isn't known whether the defect can turn negative, since no starting structure put a second electron into the first one's distortion.", "At a charge of +1, it has 3 Se at 2.81 Å and 1 Te at 3.02 Å, where Mg had 3 Se at 2.57 to 2.60 Å and 1 Te at 2.78 Å. At a charge of 0 the defect has the localised electron. 65% of its orbital is on one Pm. The Pm's 3 bonds to Se, of 2.81 Å, lengthen by between 0.00 and 0.03 Å, and its bond to Te, of 3.02 Å, lengthens by 0.13 Å. The Pm moves 0.34 Å relative to those neighbours.", "At a charge of −1 it or the atoms near it can rearrange, but the best such structure that was found misses being stable by 0.27 eV where it comes nearest: it has 3 Se at 2.81 to 2.99 Å and 1 Te at 3.02 Å, where Mg had 3 Se at 2.57 to 2.60 Å and 1 Te at 2.78 Å, and lies 0.4 Å off the site.", "These energies put the crystal 26 meV per atom above its competing phases of other formulas, which is within the functional's error, so it is taken as level with them, which narrows the chemical potentials' range or fixes them.", "At a charge of 0 the defect can capture a hole from the valence-band top, which frees 2.36 eV. The atoms then move, by 7.3 amu^½ Å in mass-weighted distance, and give 0.58 eV to phonons, so the emission peaks at 1.78 eV. Of that relaxation, 0.11 eV is the correction for the cell's size, mostly for the ions' polarisation beyond it. The motion and its forces are only those within the cell. By the forces that set off that motion, the phonons' mean energy is 23 meV, and so the Huang–Rhys factor is 26. That makes the band 0.27 eV wide at half its height in the cold, and 0.42 eV at 300 K. The two states' parabolas cross 1.4 eV up, which is the classical barrier to capture without light. Any error in HSE06's gap passes into these energies. Stiff modes rule the phonons' mean energy, so the Huang–Rhys factor is a lower bound. This isn't the light of a transition within Pm's own d or f shells, which wasn't calculated. In our tests in GaN, this method's emission peaks were 0.15 to 0.9 eV too low.", "At a charge of −3 at least one starting structure didn't settle, or rearranged the whole cell, and is left out. The 4f electrons of Pm are held in the core, so any band edge, level or trapping that they would bring is left out.", "With the Fermi level at the valence-band top, the formation energy is 12.52 eV at a charge of −3. By these runs that charge is never stable, and in a larger cell the defect may not keep it.", "With the Fermi level less than 0.74 eV above the valence-band top its energy is below zero, so it would form until it had pushed the Fermi level back.", "Only the nearest neighbours are listed, so longer bonds may be left out. HSE06 often makes so wide a gap too narrow, by a few tenths of an eV or, in the widest, by over 2 eV, so levels may lie further from one edge or both than is given, and one just inside the true gap may be missed. The edges' error also passes into the formation energies of charged states, and of those with a shallow or localised carrier.", "Another form of this crystal is 3 meV per atom lower, so this one may be unstable to a distortion that this supercell can't hold."]}, "run_times": {"this_property": ["Our DFT code, r²SCAN single point, 2 runs (8 atoms): 9 s (48 k-points) and 21 s (160 k-points) on 4 vCPUs (AMD EPYC).", "Our DFT code, r²SCAN single point with band energies, 3 runs (8 atoms, 48 k-points): from 12 s (bands at 16 k-points) to 26 s (bands at 97 k-points) on 4 vCPUs (AMD EPYC), summing to 50 s.", "Our DFT code, HSE06 single point with band energies (8 atoms, 48 k-points, bands at 1 k-point): 46 s on 16 vCPUs (AMD EPYC).", "Our DFT code, r²SCAN single point with band energies (8 atoms, 80 k-points, bands at 4 k-points): 24 s on 4 vCPUs (Intel Xeon).", "Our DFT code, r²SCAN DFPT Γ-point phonons, permittivity and Born charges with their ground state (8 atoms, 72 k-points, further k-points of its own for the field's response): 55 s on 16 vCPUs (Intel Xeon).", "pydefect, finite-size charge corrections, 30 runs: 1 to 3 s each on 4 vCPUs, summing to 57 s.", "Its runs, timed or not, include those on the perfect crystal, and any on an element, but not those behind its hull of competing phases."]}}